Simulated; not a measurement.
{"formula": "TaNiGe", "space_group": "P4/nmm", "property": "relaxed structure and formation energy", "method": {"name": "r²SCAN", "program": "dft", "known_error": "On magnetic metals in our tests, it missed measured formation enthalpies by 0.08 eV per atom and volumes by 2% on average. Its competing phases and elements may have used any of our builds. Put on one zero, their energies agreed within 0.13 meV per atom in nine of ten, but about one magnetic run in fifty ended in another state."}, "notes": ["A learned potential took the relaxation's first steps, and DFT finished it. No distortion of lower symmetry was looked for, except any that an order of spins or orbitals brings, so the crystal may be unstable against one.", "The values with spin–orbit coupling rest on a further run, with no atom moved and the spins started along c. All the others leave it out.", "The hull is built from a list of measured and predicted phases of these elements, in the same method. Most of those were relaxed by a learned potential and then loosely by DFT, which in a few left the potential's cell as it was.", "In our tests the cohesive energies of 22 transition metals missed by 0.4 eV per atom on average, and a compound carries its elements' errors in proportion.", "The states at the Fermi level are averaged over about 0.1 eV.", "The formation energy is relative to bcc Ta, ferromagnetic fcc Ni and diamond Ge."], "caution": "Some of these results are doubtful; see the notes after them.", "values": {"formation_energy_eV_per_atom": -0.398, "energy_above_hull_meV_per_atom": 52, "cohesive_energy_eV_per_atom": 5.89, "band_gap_eV": 0.0, "states_at_fermi_level_per_eV_per_atom": 0.46, "unenhanced_sommerfeld_coefficient_mJ_per_K2_per_mol_of_atoms": 1.08, "density_g_per_cm3": 12.26, "volume_Å3_per_atom": 14.1, "magnetic_order": "antiferromagnetic", "kind_of_order_is_decided_in_this_method": true, "net_moment_μB_per_formula_unit": 0.0, "formation_energy_with_spin_orbit_eV_per_atom": -0.4, "band_gap_with_spin_orbit_eV": 0.0, "states_at_fermi_level_with_spin_orbit_per_eV_per_atom": 0.41, "dimensions_of_bonding": 3, "is_polar": false, "nearest_neighbours_Å": {"Ni–Ge": 2.36, "Ta–Ge": 2.65}, "neighbours": {"Ta": "5 Ge (1 at 2.65 and 4 at 2.68 Å), 4 Ni at 2.96 Å and 8 Ta (4 at 3.13 and 4 at 3.60 Å)", "Ni": "4 Ge at 2.36 Å, 4 Ni at 2.55 Å and 4 Ta at 2.96 Å [cuboctahedron]", "Ge": "4 Ni at 2.36 Å and 5 Ta (1 at 2.65 and 4 at 2.68 Å)"}, "shortest_distances_of_other_pairs_Å": {"Ge–Ge": 3.6}, "lowest_mixture_of_other_formulas": [{"formula": "Ta6Ni16Ge7", "space_group": "Fm-3m", "share_of_atoms": 0.46, "formation_energy_eV_per_atom": -0.374, "structure_is_from": "the Materials Project"}, {"formula": "Ta5Ge3", "space_group": "I4/mcm", "share_of_atoms": 0.381, "formation_energy_eV_per_atom": -0.418, "structure_is_from": "our own calculations"}, {"formula": "NiGe", "space_group": "Pnma", "share_of_atoms": 0.159, "formation_energy_eV_per_atom": -0.263, "structure_is_from": "the Materials Project"}], "energy_above_that_mixture_meV_per_atom": -25}, "structure": {"origin_choice": 2, "cell": {"a": 3.601, "c": 6.526}, "sites": [["Ta", "2c", 0.25, 0.25, 0.3603], ["Ni", "2a", 0.75, 0.25, 0], ["Ge", "2c", 0.25, 0.25, 0.7662]], "relaxed_in": "r²SCAN", "before_relaxation": {"source": "a calculated one from the Alexandria database", "space_group": "P4/nmm", "origin_choice": 2, "cell": {"a": 3.642, "c": 6.544}, "sites": [["Ta", "2c", 0.25, 0.25, 0.3578], ["Ni", "2a", 0.75, 0.25, 0], ["Ge", "2c", 0.25, 0.25, 0.7647]]}}, "notes_on_the_results": {"notes": ["The crystal lies 52 meV per atom above another structure of this formula, one from the Materials Project in space group Pnma. That structure has a formation energy of −0.451 eV per atom and 14.0 Å³ per atom, and is listed with 12 atoms in its primitive cell. On its own mesh of k-points, that structure's gap is zero in r²SCAN. The Materials Project or the COD lists a sample in that space group.", "DFT often gives a metal weak moments that the real one lacks, so this one's may not be real."]}, "run_times": {"relaxation_and_ground_state": ["The learned potential PET-OMat, first guess at the structure, which DFT may not use (6 atoms): 7 s on 4 vCPUs (AMD EPYC).", "r²SCAN single point, 10 runs: from 8 s (6 atoms, 392 k-points, spin-polarised, light settings) to 36 s (12 atoms, 200 k-points, spin-polarised, light settings) on 4 vCPUs (Intel Xeon), summing to 2.9 min.", "r²SCAN single point, 2 runs (spin-polarised): 7 s (12 atoms, 512 k-points) and 36 s (24 atoms, 96 k-points, light settings) on 16 vCPUs.", "r²SCAN relaxation (6 atoms, 400 k-points, spin-polarised, 6 steps): 32 s on 4 vCPUs (Intel Xeon).", "r²SCAN single point, 3 runs (spin-polarised, light settings): from 33 s (12 atoms, 196 k-points) to 1.8 min (12 atoms, 192 k-points) on 4 vCPUs (Intel Xeon), summing to 3.7 min.", "r²SCAN single point, 2 runs (12 atoms, spin-polarised, light settings): 35 s (192 k-points) and 43 s (250 k-points) on 16 vCPUs (Intel Xeon).", "r²SCAN single point with band energies (12 atoms, 512 k-points, bands at 145 k-points, spin-polarised): 13 s on 16 vCPUs (AMD EPYC).", "r²SCAN single point with density of states (12 atoms, 128 k-points, 1,024-point k-mesh for the density of states, spin-polarised): 8 s on 16 vCPUs (AMD EPYC).", "r²SCAN+SOC single point with density of states (12 atoms, 128 k-points, 1,024-point k-mesh for the density of states): 79 s on 16 vCPUs (Intel Xeon).", "Together these used 88 vCPU-minutes."]}}